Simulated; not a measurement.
{"formula": "BiSb2", "space_group": "P-3m1", "property": "Mössbauer parameters", "of": {"nucleus": "121Sb"}, "method": {"name": "r²SCAN+rVV10", "program": "dft", "known_error": "In our tests its isomer shifts missed 16 measured ones by 0.5 mm/s on average, and its quadrupole couplings missed 83 measured ones of various elements, three of them Sb's, by 10% in the median."}, "notes": ["The parameters are for atoms at rest. Velocities are for the γ ray of 37.13 keV. The coupling is eQVzz, for the ground level's tabulated quadrupole moment Q of −543 mb (Stone, IAEA, INDC(NDS)-0833, 2021). A site's number counts its element's sites in the structure's order.", "The isomer shift is against InSb, from the density at the nucleus by a straight line that is fitted to the measured shifts of 16 sites. In our tests that line put InSb itself at +0.47 mm/s, and not at zero. How well it ranks similar crystals hasn't been tested.", "Spin–orbit coupling is left out, which can move the gradients at and beside Bi and Sb. In our tests it moved some heavy elements' by next to nothing, and Bi's in Bi₂Se₃ by over half."], "caution": "The crystal's structure or ground state is in some doubt; see the notes after the results.", "values": {"sites": {"Sb1": {"isomer_shift_mm_per_s": -2.52, "quadrupole_coupling_mm_per_s": 1.99, "Vzz_1e21_V_per_m2": -4.55, "asymmetry": 0, "Vzz_axis": "along c"}, "Sb2": {"isomer_shift_mm_per_s": -2.61, "quadrupole_coupling_mm_per_s": 3.61, "Vzz_1e21_V_per_m2": -8.23, "asymmetry": 0, "Vzz_axis": "along c"}, "Sb3": {"isomer_shift_mm_per_s": -2.82, "quadrupole_coupling_mm_per_s": 2.88, "Vzz_1e21_V_per_m2": -6.58, "asymmetry": 0, "Vzz_axis": "along c"}, "Sb4": {"isomer_shift_mm_per_s": -2.54, "quadrupole_coupling_mm_per_s": 1.4, "Vzz_1e21_V_per_m2": -3.2, "asymmetry": 0, "Vzz_axis": "along c"}}, "mean_isomer_shift_mm_per_s": -2.62}, "structure": {"cell": {"a": 4.391, "c": 23.262}, "sites": [["Bi", "2c", 0, 0, 0.1154], ["Bi", "2d", "1/3", "2/3", 0.4447], ["Sb", "2c", 0, 0, 0.3769], ["Sb", "2d", "1/3", "2/3", 0.2183], ["Sb", "2d", "1/3", "2/3", 0.718], ["Sb", "2d", "1/3", "2/3", 0.9526]], "relaxed_in": "r²SCAN+rVV10", "starting_structure": "a calculated one, made by putting other elements into a structure from the Materials Project or the Crystallography Open Database and relaxing it with the learned potential PET-OMat"}, "ground_state": {"method": "r²SCAN+rVV10", "program": "dft", "energy_above_hull_meV_per_atom": 13, "magnetic_order": "none"}, "notes_on_the_results": {"notes": ["By Löwdin's projections, Sb1's valence shell holds 1.78 s and 3.22 p electrons, of which the p orbital along the axis of Vzz holds 1.12 electrons, and the two across it 1.05 each on average; Sb2's valence shell holds 1.79 s and 3.21 p electrons, of which the p orbital along the axis of Vzz holds 1.14 electrons, and the two across it 1.04 each on average; Sb3's valence shell holds 1.79 s and 3.15 p electrons, of which the p orbital along the axis of Vzz holds 1.11 electrons, and the two across it 1.02 each on average. These counts move charge from anions to cations, so they compare only between sites with like neighbours, and to about 0.03 electron. In our tests an imbalance of under 0.2 electron followed the gradient poorly. In a few test crystals an s electron was worth about −19 mm/s of shift, and a p electron +1.", "The remaining notes are on the crystal's structure and ground state.", "Another structure of this formula, one built by analogy with a form of Y₃Bi₂Sb, in space group Cm, lies 5 meV per atom below the crystal."]}, "run_times": {"this_property": ["r²SCAN+rVV10 single point with electric field gradients, 2 runs (12 atoms): 10 s (576 k-points) and 12 s (288 k-points) on 16 vCPUs.", "r²SCAN+rVV10 single point (12 atoms, 288 k-points): 21 s on 16 vCPUs (Intel Xeon).", "Together these used 11 vCPU-minutes."]}}